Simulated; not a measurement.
{"formula": "Cu2MgSiTe4", "space_group": "I-42m", "property": "infrared spectrum", "method": {"name": "r²SCAN+rVV10, from the harmonic vibrations at Γ and the Born charges, with the response to a field in r²SCAN", "program": "our DFT code", "known_error": "In our tests of r²SCAN on 200 measured infrared and Raman lines of 41 crystals, half of the frequencies were within 1.6% and nine in ten within 7%, soft ones worst, but no intensity was compared with a measurement."}, "notes": ["By symmetry, the optical modes are 2A1 + 2B1, seen in Raman spectra alone; 4B2 + 6E, seen in both Raman and infrared spectra; and A2, seen in neither.", "Only a few kinds of bond are examined in naming a mode's motion, so it may also stretch others.", "The lines are at their harmonic, transverse frequencies. Stability away from Γ wasn't calculated. Intensities are areas, averaged over directions and for a mole of the formula as it's written. A relative one has the largest as 100, and is null where symmetry forbids the line. Brackets give the direction of the field that is absorbed. Only the main shares of the kinetic energy are given.", "The values leave out spin–orbit coupling.", "The remaining notes are on the crystal's structure and ground state.", "r²SCAN+rVV10 puts Cu's and Ag's filled d levels too high, so such a compound's gap is typically 0.6 to 1.1 eV too narrow, and can close.", "With spin–orbit coupling a gap in r²SCAN+rVV10 is usually too narrow, so it needn't be nearer the real one than the gap without."], "structure": {"cell": {"a": 6.11, "c": 11.741}, "sites": [["Cu", "4d", 0, 0.5, 0.25], ["Mg", "2a", 0, 0, 0], ["Si", "2b", 0, 0, 0.5], ["Te", "8i", 0.232, 0.232, 0.3667]], "relaxed_in": "r²SCAN+rVV10", "starting_structure": "a calculated one, made by putting other elements into a structure from the Materials Project or the Crystallography Open Database and relaxing it with the learned potential PET-OMat"}, "values": {"infrared_active_lines": 10, "strongest_line_cm-1": 244, "its_intensity_km_per_mol": 563, "total_intensity_km_per_mol": 1321, "highest_polar_longitudinal_frequency_cm-1": 370, "lines": [{"frequency_cm-1": 49, "symmetry": "E (⊥ c)", "relative_intensity": 0, "raman_active": true, "kinetic_energy": "Te 70%, Cu 20%"}, {"frequency_cm-1": 65, "symmetry": "B1", "relative_intensity": null, "raman_active": true, "kinetic_energy": "Cu 60%, Te 40%"}, {"frequency_cm-1": 84, "symmetry": "E (⊥ c)", "relative_intensity": 0, "raman_active": true, "kinetic_energy": "Te 65%, Cu 29%"}, {"frequency_cm-1": 91, "symmetry": "B2 (∥ c)", "relative_intensity": 0, "raman_active": true, "kinetic_energy": "Te 78%, Mg 16%"}, {"frequency_cm-1": 130, "symmetry": "A1", "relative_intensity": null, "raman_active": true, "kinetic_energy": "Te 100%"}, {"frequency_cm-1": 135, "symmetry": "A2", "relative_intensity": null, "raman_active": false, "kinetic_energy": "Te 100%"}, {"frequency_cm-1": 144, "symmetry": "B2 (∥ c)", "relative_intensity": 4, "raman_active": true, "kinetic_energy": "Cu 81%, Te 19%", "motion": "stretches Cu–Te"}, {"frequency_cm-1": 150, "symmetry": "A1", "relative_intensity": null, "raman_active": true, "kinetic_energy": "Te 100%"}, {"frequency_cm-1": 158, "symmetry": "E (⊥ c)", "relative_intensity": 0, "raman_active": true, "kinetic_energy": "Cu 73%, Te 25%", "motion": "stretches Cu–Te"}, {"frequency_cm-1": 174, "symmetry": "B1", "relative_intensity": null, "raman_active": true, "kinetic_energy": "Te 60%, Cu 40%", "motion": "stretches Cu–Te"}, {"frequency_cm-1": 175, "symmetry": "E (⊥ c)", "relative_intensity": 10, "raman_active": true, "kinetic_energy": "Cu 59%, Te 41%", "motion": "stretches Cu–Te"}, {"frequency_cm-1": 244, "symmetry": "E (⊥ c)", "relative_intensity": 100, "raman_active": true, "kinetic_energy": "Mg 86%"}, {"frequency_cm-1": 251, "symmetry": "B2 (∥ c)", "relative_intensity": 10, "raman_active": true, "kinetic_energy": "Mg 76%, Te 21%"}, {"frequency_cm-1": 328, "symmetry": "E (⊥ c)", "relative_intensity": 46, "raman_active": true, "kinetic_energy": "Si 88%", "motion": "stretches Si–Te"}, {"frequency_cm-1": 358, "symmetry": "B2 (∥ c)", "relative_intensity": 64, "raman_active": true, "kinetic_energy": "Si 86%", "motion": "stretches Si–Te"}]}, "ground_state": {"method": "r²SCAN+rVV10", "program": "our DFT code", "energy_above_hull_meV_per_atom": 25, "magnetic_order": "none"}, "repeats": [{"of": "the infrared spectrum", "report": ["Where the record gives no value, any figure that this repeat has for it isn't a value either.", "The force constants were calculated again, by displacements in VASP with r²SCAN+rVV10, on the first calculation's structure, with no atom relaxed again. The highest mode lies at 359 cm⁻¹. The line at 244 cm⁻¹ moves to 245. The strengths rest on Born charges from finite fields in VASP with r²SCAN+rVV10. The strongest line, at 245 cm⁻¹ and of symmetry E, has 557 km/mol for each formula unit. All the infrared modes together have 1301, or 5.93 km/mol for each Å³. The strongest has 43% of the whole spectrum's strength."]}], "notes_on_the_results": {"notes": ["The Born charges, as means over directions and each element's atoms, are 0.74 for Cu, 2.10 for Mg, 2.20 for Si and −1.44 for Te. A line's dipole needn't follow from the mean Born charges, since their principal values run from −1.94 to −1.00 for Te."]}, "run_times": {"this_property": ["Our DFT code, r²SCAN+rVV10 finite-difference Γ-point phonons with their ground state (8 atoms, 5×5×5 k-mesh): 6 s on one H100 GPU.", "Our DFT code, r²SCAN DFPT permittivity and Born charges with their ground state (8 atoms, 5×5×5 k-mesh, further k-points of its own for the field's response): 84 s on 4 vCPUs (AMD EPYC).", "Together these used 5.6 vCPU-minutes and 6 s of an H100."]}}